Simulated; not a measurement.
{"formula": "Pd2Au3Zn4", "space_group": "C2/m", "property": "Mössbauer parameters", "of": {"nucleus": "197Au"}, "method": {"name": "r²SCAN", "program": "dft", "known_error": "Those of linear gold(I) were 11 to 38% too small, and those of square-planar gold(III) up to 1.9 mm/s off, most of all where the measured one is near zero."}, "notes": ["Spin–orbit coupling is left out, which can move the gradients at and beside Au. In our tests it moved some heavy elements' by next to nothing, and Bi's in Bi₂Se₃ by over half."], "caution": "Some of these results are doubtful; see the notes after them.", "structure": {"cell": {"a": 8.265, "b": 4.02, "c": 8.337, "beta": 100.81}, "sites": [["Pd", "4i", 0.3354, 0, 0.7899], ["Au", "2a", 0, 0, 0], ["Au", "4i", 0.3341, 0, 0.4247], ["Zn", "4i", 0.0071, 0, 0.3318], ["Zn", "4i", 0.3335, 0, 0.1084]], "relaxed_in": "r²SCAN", "starting_structure": "a calculated one from the Alexandria database"}, "values": {"sites": {"Au1": {"isomer_shift_mm_per_s": null, "quadrupole_splitting_mm_per_s": 1.83, "Vzz_1e21_V_per_m2": 17.3, "asymmetry": 0.05, "Vzz_axis": "at 48° to its shortest bond (to Zn)"}, "Au2": {"isomer_shift_mm_per_s": null, "quadrupole_splitting_mm_per_s": -0.79, "Vzz_1e21_V_per_m2": -6.84, "asymmetry": 0.78, "Vzz_axis": "at 51° to its shortest bond (to Zn)"}}}, "ground_state": {"method": "r²SCAN", "program": "dft", "energy_above_hull_meV_per_atom": 7, "magnetic_order": "none"}, "notes_on_the_results": {"notes": ["The parameters are for atoms at rest. Velocities are for the γ ray of 77.3 keV. The splitting has the sign of eQVzz, for the ground level's tabulated quadrupole moment Q of +547 mb (Stone, IAEA, INDC(NDS)-0833, 2021). A site's number counts its element's sites in the structure's order.", "At Au1 the isomer shift comes out as +2.00 mm/s.", "At Au2 the isomer shift comes out as +1.41 mm/s.", "At Au2, a coarser mesh of k-points changes the quadrupole splitting by 0.04 mm/s.", "By Löwdin's projections in the DFT code, Au1's d orbitals hold 9.76 electrons, and dxy + dx²−y² − (dxz + dyz)/2 − dz² is −0.01, with z along the axis of Vzz; Au2's d orbitals hold 9.77 electrons, and dxy + dx²−y² − (dxz + dyz)/2 − dz² is 0.00, with z along the axis of Vzz. These counts move charge from anions to cations, so they compare only between sites with like neighbours, and to about 0.03 electron. A positive imbalance makes Vzz more positive, but uneven p orbitals, which aren't counted, often outweigh it.", "The isomer shift is against a source in Pt, from the density at the nucleus by a straight line that is fitted to the measured shifts of 12 sites. It misses those by nearly a fifth of their range, so the shift isn't given as a value."]}, "run_times": {"this_property": ["r²SCAN single point with electric field gradients (9 atoms, 2,880 k-points): 33 s on 16 vCPUs (Intel Xeon).", "r²SCAN single point with electric field gradients on a coarser k-mesh as a check (9 atoms, 1,440 k-points): 1.8 min on 4 vCPUs (Intel Xeon).", "r²SCAN single point (9 atoms, 648 k-points): 18 s on 16 vCPUs (AMD EPYC).", "Together these used 21 vCPU-minutes."]}}